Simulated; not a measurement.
{"formula": "Fr2EuAgF6", "space_group": "Fm-3m", "property": "magnetic ordering temperature, exchange couplings and magnons", "method": {"name": "r²SCAN+U (U = 5.4 eV on Eu) linear response, with a classical Monte Carlo", "program": "The DFT code and UppASD 6.0.2", "known_error": "Our tests had too few crystals with such spins to give its error."}, "notes": ["These values belong to the calculated collinear order, which may well not be the real one, and another order would have others.", "The spins are turned slightly, with all the electrons free to relax, and the energy is mapped on E = −Σ J e·e over pairs of unit vectors, so a positive J favours parallel spins.", "The response is on a k-mesh of 54 points, with 212 empty bands and a smearing of 0.05 eV.", "The Curie–Weiss temperature is much rougher than an ordering temperature, and can have the wrong sign where couplings compete.", "With the same couplings, quantum spins S would have mean-field and Curie–Weiss temperatures (S + 1)/S times as large as these classical ones.", "The model leaves out the spins' dipolar energy, which matters where they order at a few kelvin.", "With a U the couplings and magnons may still be too strong. Classical spins order too low, which can hide that in the temperature.", "The values leave out spin–orbit coupling.", "The remaining notes are on the crystal's structure and ground state.", "Nearly all the compounds of Fr from which the hull is built are copies of like elements' compounds, so a missing competing phase is likelier than usual.", "r²SCAN puts Eu's filled 4f levels too high, which narrows the gap of a compound of divalent Eu or closes it, and its volume can be 5% too small. It also binds trivalent Eu too weakly, by about 0.6 eV for each Eu atom beyond its usual error, in our test against measurement.", "Beside the open 4f shell of trivalent Ce, Eu or Yb, the gap in r²SCAN usually opens at the 4f levels, and was 4 to 8 times too narrow in our tests on five oxides.", "r²SCAN can choose the wrong magnetic order, or give one to a crystal that really has none."], "caution": "Some of these results are doubtful; see the notes after them.", "values": {"neel_temperature_K": null}, "structure": {"cell": {"a": 9.35}, "sites": [["Fr", "8c", 0.25, 0.25, 0.25], ["Ag", "4a", 0, 0, 0], ["Eu", "4b", 0.5, 0.5, 0.5], ["F", "24e", 0.2608, 0, 0]], "relaxed_in": "r²SCAN", "starting_structure": "a guess, made by putting other elements into another crystal's structure, with its cell estimated from like compounds, by learned potentials and a fit to DFT's volumes"}, "ground_state": {"method": "r²SCAN", "program": "dft", "energy_above_hull_meV_per_atom": 0, "magnetic_order": "antiferromagnetic", "kind_of_order_is_decided_in_this_method": false}, "notes_on_the_results": {"notes": ["None of the figures below is given as a value, since its Eu has the moment of the trivalent ion, whose real orbital moment cancels its spin, so that the real crystal may lack the model's spins on Eu.", "In this calculation it is an insulator. Its spins are Eu 5.99 μB, with what they induce around them.", "The chief couplings in meV, each with the first atom's number of such neighbours and how their spins lie: Eu–Eu −0.01 (12 at 6.61 Å, 67% opposed).", "All of one atom's couplings add up to: Eu +0.04 meV. In such a sum each counts as positive where it favours this order. The model fades them out between 7 and 14 Å, and each sum is of the faded ones, though the chief couplings are given whole. Pairs that the crystal's symmetry relates have different couplings in this order, which no Heisenberg model on a rigid lattice would give. The couplings are therefore averaged, and then add up to: Eu +0.04 meV. In the model, parallel spins lie 0.09 meV per spin above this order, with the structure held.", "Cooled in UppASD, the model ends in another collinear order, under 0.01 meV per spin below this order. That gain is 11.0% of the cooled state's energy. In that state the Eu–Eu pairs at 6.61 Å that are opposed in this order have a mean cosine of −0.50, and the Eu–Eu pairs at 6.61 Å that are parallel in this order have a mean cosine of 0.00. That is for the averaged couplings. With those that were calculated, a small turn lowers this order's energy.", "In a classical Monte Carlo (UppASD) the cooled state orders at 0.06 K, against 0.17 K in mean field. That state isn't the collinear order that was calculated. Couplings from small turns may not hold so far from the calculated order, so they suggest only that turning some spins would lower it. The Curie–Weiss temperature is −0.56 K for these classical spins.", "In our tests this response put near neighbours' couplings up to about 4 meV too far in favour of the order that it started from. With couplings as weak as these, that can decide whether the order is stable, and raise its temperature and its magnons' energies and speeds.", "The remaining notes are on the crystal's structure and ground state.", "Its Eu has a moment of about 6 μB, which marks it as trivalent, or nearly so. The real trivalent ion has no moment in its ground state, since its orbital moment, which is left out here, cancels its spin. r²SCAN also puts its one empty majority-spin 4f level at or just above the Fermi level, which closes any real gap or makes it far too narrow.", "The magnetic order is undecided, since the lowest states are too close to rank with confidence.", "A distortion to a lower symmetry strains the crystal by up to 0.4% and shifts atoms by up to 0.03 Å, which is averaged out in the structure that is given."]}, "run_times": {"this_property": ["r²SCAN+U single point (20 atoms, 36 k-points, spin-polarised, light settings): 32 s on 16 vCPUs (Intel Xeon).", "r²SCAN+U single point with exchange couplings (20 atoms, 54 k-points, spin-polarised): 8.6 min on 16 vCPUs (Intel Xeon).", "UppASD, classical Heisenberg Monte Carlo temperature scan with the model's ground state (2 spins and 54 couplings per cell, supercells of some thousands of spins): 18 s on 16 vCPUs (Intel Xeon).", "Together these used 2.5 vCPU-hours."]}}